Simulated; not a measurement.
{"formula": "SrZn2P2", "space_group": "P-3m1", "property": "Bader charges", "method": {"name": "r²SCAN, with Bader's analysis of the density", "program": "our DFT code", "known_error": "In our tests on over 100 crystals, our DFT code's and VASP's mean charges of an element differed by 0.01 e in the median, and by about 0.3 e at most, in perchlorates, where our DFT code's match a calculation with all the electrons."}, "notes": ["A Bader charge is not an oxidation state: in a salt it's usually smaller, and in an alloy it also counts how the atoms share the space.", "Our own script averages the atoms' charges, and gives any maximum of the density on a bond between two like atoms of a non-metal or metalloid to those atoms."], "structure": {"cell": {"a": 4.08, "c": 7.101}, "sites": [["Sr", "1a", 0, 0, 0], ["Zn", "2d", "1/3", "2/3", 0.3708], ["P", "2d", "1/3", "2/3", 0.7243]], "relaxed_in": "r²SCAN", "starting_structure": "a calculated one from the Materials Project"}, "values": {"mean_charges_e": {"Sr": 1.43, "Zn": 0.63, "P": -1.35}, "mean_basin_volumes_Å3": {"Sr": 18.4, "Zn": 14.4, "P": 27.6}}, "ground_state": {"method": "r²SCAN", "program": "our DFT code", "energy_above_hull_meV_per_atom": 0, "magnetic_order": "none"}, "notes_on_the_results": {"notes": ["The remaining notes are on the crystal's structure and ground state.", "At its size, the gap in r²SCAN is typically 20 to 40% too narrow, by our tests, and can be under half the real one."]}, "run_times": {"this_property": ["Our DFT code, r²SCAN single point with Bader charges (5 atoms, 450 k-points): 10 s on 4 vCPUs (AMD EPYC)."]}}